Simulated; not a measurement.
{"formula": "CrVI4", "space_group": "P-1", "property": "magnetic ground state among collinear orders", "method": {"name": "r²SCAN+U+rVV10 (U = 1 eV on Cr and 1 eV on V)", "program": "dft", "known_error": "On oxides and halides with a U in our tests, it told rightly whether a magnet has a net moment or is an antiferromagnet in 158 of 184, missed measured ordered moments by 0.3 μB on average, and gave an order to 10 of 11 that really have none. Its competing phases and elements may have used any of our builds. Put on one zero, their energies agreed within 0.13 meV per atom in nine of ten, but about one magnetic run in fifty ended in another state."}, "notes": ["The moments are spins alone, and a site's is that within a sphere whose radius is about 0.4 of its atom's shortest bond.", "A label such as I2 counts that element's sites, in the structure's order.", "The values with spin–orbit coupling rest on a further run, with no atom moved and the spins started along c. All the others leave it out.", "In our tests on five chlorides and bromides, the gap in r²SCAN with a U was up to 1.5 eV too narrow.", "With a U, an order of the d orbitals can distort a crystal far more than it really does."], "caution": "Some of these results are doubtful; see the notes after them.", "values": {"magnetic_order": "antiferromagnetic", "kind_of_order_is_decided_in_this_method": false, "net_moment_μB_per_formula_unit": 0.0, "site_moments_μB": {"Cr": [3.74, -3.74], "V": [2.68, -2.68], "I2": [0.05, -0.05], "I4": [0.03, -0.03], "I1": [0.04, -0.04]}, "with_spin_orbit": {"sizes_of_spin_moments_μB": {"Cr": 3.75, "V": 2.68}}, "without_it_on_the_same_k_points": {"sizes_of_spin_moments_μB": {"Cr": 3.74, "V": 2.68}}, "list_of_orders": [{"order": "parallel spins", "energy_meV_per_magnetic_atom": 0}, {"order": "spins opposed in none of the Cr–V pairs at 4.09 Å and all at 6.80 Å", "energy_meV_per_magnetic_atom": 1.7}, {"order": "Cr opposed to V (spins opposed in all of the Cr–V pairs at 4.09 Å and all at 6.80 Å)", "energy_meV_per_magnetic_atom": 2.4}, {"order": "spins opposed in all of the Cr–V pairs at 4.09 Å and none at 6.80 Å", "energy_meV_per_magnetic_atom": 4.0}, {"order": "the ground state's order (spins opposed in 1/4 of the Cr–V pairs at 4.09 Å and none at 6.80 Å)", "energy_meV_per_magnetic_atom": 85}]}, "structure": {"cell": {"a": 7.827, "b": 8.042, "c": 8.125, "alpha": 104.77, "beta": 117.05, "gamma": 105.05}, "sites": [["Cr", "2i", 0.2494, 0.2482, 0.2491], ["V", "2i", 0.2511, 0.7524, 0.2513], ["I", "2i", 0.0253, 0.0697, 0.7784], ["I", "2i", 0.0431, 0.5932, 0.8113], ["I", "2i", 0.4548, 0.906, 0.6907], ["I", "2i", 0.4772, 0.4307, 0.7211]], "relaxed_in": "r²SCAN+U+rVV10 (U = 1 eV on Cr and 1 eV on V)", "starting_structure": "a calculated one from the Alexandria database"}, "ground_state": {"method": "r²SCAN+U+rVV10", "program": "dft", "energy_above_hull_meV_per_atom": 9}, "notes_on_the_results": {"notes": ["By their coarse meshes of k-points, the list's energies can be several meV off.", "The crystal's relaxation began in space group C2/m with 6 atoms in the primitive cell, and didn't keep that symmetry.", "The magnetic order is undecided, since the lowest states are too close to rank with confidence. One of them has a net moment of 7.0 μB per formula unit, and the values are for another. Spins are opposed in all of the Cr–V pairs at 4.00 Å and in none at 4.05 Å. The spins form (010) layers 3.5 Å apart, two up and two down.", "This is the lowest state found from 24 collinear starts. The list's distances and energies, per Cr or V atom, are from rougher runs with fewer k-points, on one structure from earlier in the search, far from the final one. With the two compared states relaxed and with the full k-points, this state lies 0.3 meV per Cr or V atom below parallel spins. The gap depends on the order: in r²SCAN+U+rVV10 and on the same k-points, another state, with a net moment of 7.0 μB per formula unit, has a gap that is 0.45 eV narrower. The list leaves out further states, from +6.6 up.", "This order ends lower than in the list, after a relaxation that strains the crystal by up to 2.9% and shifts atoms by up to 0.12 Å.", "Parallel spins gain 16.4 meV per Cr or V atom by a distortion that changes the crystal's symmetry, to which an opposed order led, and the comparison allows for that.", "The electrons with a U may settle in several states, and this is the lowest that a search found in this cell. The orbitals with a U have less symmetry than the starting structure, and the atoms were free to follow."]}}